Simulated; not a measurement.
{"title": "A matched pair for the selective deposition of Ru: Ru(tmm)(CO)₃, with SiMe₂(nBu)(NMe₂) as the inhibitor, on Cu(111) and on SiOCH", "precursor": "Ru(tmm)(CO)₃ [tricarbonyl(trimethylenemethane)ruthenium]", "inhibitor": "SiMe₂(nBu)(NMe₂) [butyl(dimethylamino)dimethylsilane]", "co-reactant": "H₂ [hydrogen]", "series": ["Selective deposition: Ru(tmm)(CO)₃ [tricarbonyl(trimethylenemethane)ruthenium], after each inhibitor, on two surfaces. The first is bare Cu(111), and the second is methylated amorphous SiO₂ (a model of SiOCH), with 2.8 Si–CH₃ and 1.4 OH per nm²"], "method": "Plane-wave PAW DFT, on periodic slabs. Learned potentials quenched any glass and proposed the poses and paths, and r²SCAN+rVV10 refined the lowest, so it gives the structures, bond lengths and charges. The other functionals' energies are single points on those structures, with hybrids only where the slab has a gap. A lower pose or path may exist, and only a few sorts of first reaction were searched. On a layer those were up to three sorts at what is left of the surface, and one attack on the inhibitor.", "known_errors": "Such calculations failed our test of whether they predict a measured selectivity. A kinetic rule, which we fixed beforehand, turned their energies into a call of growth on one surface, on the other, or with no selectivity. It was right for 22 of 50 published cases (44%), where always saying “no selectivity” is right for 25. Of the 25 selective cases it got 6 and had 3 backwards, and it called 9 of the other 25 selective. Where all the functionals agreed it was right for 19 of 38. On 24 further cases it got 11, as does that same guess. This tests the slabs, the energies and that rule together, and says nothing of any one energy's accuracy. The simpler comparisons of rates that are given here weren't tested themselves, and neither they nor the methods' agreement should be read as a forecast of whether or where a film grows. Each surface is one small, ideal patch, which is taken to stay as it is. A rate is that of the most reactive site that was found, however scarce, so a face with few such sites can seem as reactive as one with many. Steps, grain boundaries, dirt, later reactions, the precursor's decomposition in the gas and the growth of nuclei are left out, so a ratio of first steps' rates isn't a film's selectivity. This method's transition states missed our check against measurements: r²SCAN+rVV10 put 18 of 19, mostly of small molecules on silicon and metals, lower against the gas than experiments do, and was off by 0.38 eV on average (76% of their mean size, or 3.7 decades in a rate at 250 °C), and rev-vdW-DF2 by 0.30 eV (59%). A second check judged r²SCAN+rVV10's mean errors by pass marks that we fixed beforehand. Its measurements are mostly of small molecules, and its desorptions mostly of weakly bound ones, near 200 K. The 55 free-energy barriers to desorption from metals were 22% off, mostly too high, which passes, but is no better than guessing one value for all (rev-vdW-DF2 was 30% off, mostly too low, and misses). Without Au and Ag r²SCAN+rVV10's error is 32%, which would miss. The 31 on bare oxides and graphite were 18% off, which passes (rev-vdW-DF2 was 29% off, and misses). The 20 prefactors of desorption were 1.5 decades off, mostly too high, which only just passes, but is no better than guessing one value for all. The 16 free-energy barriers to a first reaction on metals were 26% off, mostly too low, which misses (rev-vdW-DF2 was 26% off, mostly too low, and misses). The 14 free-energy barriers to a layer's decomposition on metals were 51% off, mostly too high, which misses, and is no better than guessing one value for all (rev-vdW-DF2 was 50% off, and misses). The worst was four times too high, in a perfect layer that left its fragments no free site, and 3 more layers gave no value. The 10 chances that a precursor reacts at a collision were 4.2 decades off, too high in 8, which misses, and is no better than guessing one value for all (rev-vdW-DF2 was 4.0 decades off, too high in 8, and misses). About half of those references are our estimates from the dose that saturates a face, whereas the calculation is for its best site. The 12 chances that H₂ or CH₄ reacts at a collision with a metal were 1.6 decades off, too high in 12, which passes (rev-vdW-DF2 was 1.0 decades off, too high in 10, and passes). The 43 full layers' densities were 27% off, which misses. On metals the outcome was right for 42 of 43 molecules that react on heating, and 18 of 27 that leave whole, which misses. Another 5 of its slowest cases hadn't ended. No rate was checked for a precursor of Mo, Ru or Hf, on a native oxide, or for any precursor on a layer. The SiOCH slab may not be in its lowest form. ", "definitions": "Energies are electronic ones, in eV, with no zero-point term. A binding energy, a top and a reaction energy count from the surface and the molecule apart, and are negative where they lie lower. A reaction's top is its highest saddle, or what stands in for one, and its products may lie higher still. Its barrier is that top above the whole molecule's bound state, as it's given. No barrier was searched between that state and the gas or a path's start, so the desorption barrier is taken as the binding's size. A reaction's values are those of the site where its path was followed, and its product may lie lower at another. A table of the fastest reaction's rates takes each method's own fastest at each temperature. But on a layer each reaction's way in from the gas was followed too, and gives the top where it's the harder step. A layer's loss counts from the intact layer, with any co-reactant apart. It's that of one of the better-held molecules, so a weaker one may go sooner, and the last ones later. A method that has no value for it is given r²SCAN+rVV10's in the fates. Those and the uptakes are a freshly dosed layer's, before any co-reactant. A star marks what is bound to the surface, and ·H a molecule or ligand that has taken up a hydrogen.", "rates": {"about": "Rates are by transition-state theory, from each named method's energies on r²SCAN+rVV10's structures, with a value for each temperature. The spread is the range of the methods' logarithms. rev-vdW-DF2 and optB88-vdW are close kin, so their agreement shows little. Gases are ideal, with their translation, rigid rotation, symmetry number and spin. Calculated vibrations are r²SCAN+rVV10's harmonic ones, of the whole molecule and of the surface's light atoms that it engages. A small imaginary one counts as real, and any under 50 cm⁻¹ is raised to that. Estimated vibrations come from a rule of ours, which turns a gas's rigid motions into soft vibrations and is fitted to calculated ones, so their prefactors are only typical ones. On 919 calculated states, most of them outside that fit, it misses the free energy's thermal part by 12% on average (about 13-fold in a rate at 280 °C), and by far more with bulky ligands, so it's shifted to match a like calculated state where there is one. For a bulky precursor that is bonded or reacting on an insulator's layer, that shift instead comes from fits of ours to how tightly its structure is held, made on about 4,000 calculated states. With each face left out in turn, they miss those states' thermal part by 5% on average (about threefold in a rate at 250 °C). They're less sure in the most crowded states, and at a top that is no saddle. On a conductor's layer the same fits are used, and are less sure, since they were made on insulators. They're corrected there by half of their mean miss on the clean face, for that precursor or else for others. Every site is taken to cover 0.2 nm², to match the calculated one, to ignore its neighbours and to trap each molecule that strikes it while it's empty. Desorption follows from that by detailed balance. “At once” marks a constant over kT/h, about 10¹³ s⁻¹, where this theory fails and no spread is given. A reaction's rate is how fast an unreacted site is converted for good, if that were its only reaction. A product can fall back until its by-product leaves, or until a further step uses it up, which is assumed to take a second. Only the time that a site spends unreacted is counted, unless a reaction's note says otherwise, so a rate can exceed that step's. A layer's group that leaves as a molecule counts as lost only once it's in the gas. An H atom that splits off an arriving molecule on a metal is assumed not to return. The rate includes the wait for a molecule, so it can't exceed the collisions, and methods that all reach that limit may still differ on the barrier. Tunnelling, other conformers and a weakly bound molecule's free gliding are left out, so the spread isn't the whole error. These are single steps on an ideal face, and not rates of growth.", "celsius": [150, 250, 350], "pressures_Pa": {"precursor": 10, "inhibitor": 100, "co-reactant": 100}}, "surfaces": {"Cu(111)": {"is": "bare Cu(111)", "work_function_eV": {"r²SCAN+rVV10": 4.93}}, "SiOCH": {"is": "methylated amorphous SiO₂ (a model of SiOCH), with 2.8 Si–CH₃ and 1.4 OH per nm²", "note": "This is one patch of 1.5 nm² of one glass, whose sites differ from each other and from other patches'. It has strained small rings, and hollows about 5 Å deep. Its methyls are all on top, where a real low-k film also has them inside, and often pores.", "slab's_band_edges_from_the_vacuum_eV": {"r²SCAN+rVV10": {"highest_filled": -7.73, "lowest_empty": -1.43}, "HSE06-D3(BJ)": {"highest_filled": -8.57, "lowest_empty": -1.24}}}}, "precursor_on_the_clean_surfaces": {"Cu(111)": {"cell": "0.88 nm², 64 atoms before the gas, 4×4 k-points and 540 eV", "doubts": ["Some of these results are doubtful; see the notes after them."], "whole_molecule": {"held_by": "3 bonds between its C and the face's Cu and 3 bonds between its Ru and the face's Cu", "shortest_distances_Å": {"its C to the face's Cu": 1.97}, "its_most_stretched_bond": "Ru–C, by 7%", "bader_charge_of_the_bound_molecule_e": -0.49, "binding_energy_eV": {"r²SCAN+rVV10": -0.74, "rev-vdW-DF2": -0.19, "optB88-vdW": -0.2, "spread": "0.55 eV (74%)"}, "vibrations": "calculated", "desorption": {"log10_prefactor_per_second_at_250_C": 18.4, "log10_rate_constant_per_second": {"r²SCAN+rVV10": [10.4, 11.9, 12.9], "rev-vdW-DF2": ["at once", "at once", "at once"], "optB88-vdW": ["at once", "at once", "at once"]}}}, "fastest_reaction_by_r²SCAN+rVV10_at_250_C": {"equation": "Ru(tmm)(CO)₃ → Ru(tmm)(CO)₂* + CO*", "doubts": ["Its top is the highest structure on the lowest way through all that DFT's search calculated, and may be no true saddle.", "Some of these results are doubtful; see the notes after them."], "sort": "scission of its Ru–CO bond", "lengths_at_its_top_Å": {"Ru–C, parting": 2.1}, "bader_charge_of_the_gas's_atoms_at_its_end_e": -0.65, "reaction_energy_eV": {"r²SCAN+rVV10": -1.67, "rev-vdW-DF2": -1.08, "optB88-vdW": -1.12, "spread": "0.59 eV (35%)"}, "vibrations": "calculated", "log10_prefactor_per_second_at_250_C": 13.4, "notes_on_the_results": {"doubts": ["An approximate top stands in for its transition state, so its rate is rough. By r²SCAN+rVV10 at 250 °C its product mostly falls back, so its rate rests on the assumed further step, and would be higher if that is quicker, as when its parts move apart on the metal or one of them desorbs."]}}, "other_reactions": [{"equation": "Ru(tmm)(CO)₃ → Ru(CO)₃* + tmm*", "doubts": ["Some of these results are doubtful; see the notes after them."], "r²SCAN+rVV10": {"reaction_energy_eV": -1.66}, "notes_on_the_results": {"doubts": ["At 250 °C its product mostly falls back.", "One of its bonds parts where no saddle was located, so its saddle is that of another stage.", "Its saddle is very loose, or another motion's.", "On its path the molecule comes near its periodic image, so the values include that contact."]}}, {"equation": "Ru(tmm)(CO)₃ → C₇H₅O₃Ru* + H*, by C–H scission", "r²SCAN+rVV10": {"reaction_energy_eV": -0.54}}], "notes_on_the_results": {"doubts": ["The lowest pose, at -1.38 eV in r²SCAN+rVV10, has one of the molecule's own bonds open. It isn't taken as the bound molecule, as a reaction's path opens such a bond on its way. That can be easy, and a molecule that settles in that pose is held more firmly, and may face higher barriers, than is given."]}}, "SiOCH": {"cell": "1.45 nm², 109 atoms before the gas, 1×1 k-points and 540 eV", "whole_molecule": {"held_by": "1 hydrogen bond between its O and the face's H", "shortest_distances_Å": {"its O to the face's H": 2.1}, "bader_charge_of_the_bound_molecule_e": 0.0, "binding_energy_eV": {"r²SCAN+rVV10": -0.62, "rev-vdW-DF2": -0.55, "optB88-vdW": -0.78, "HSE06-D3(BJ)": -0.7, "ωB97M-V": -0.64, "spread": "0.23 eV (37%)"}, "vibrations": "calculated", "desorption": {"log10_prefactor_per_second_at_250_C": 17.4, "log10_rate_constant_per_second": {"r²SCAN+rVV10": [11.4, 12.6, "at once"], "rev-vdW-DF2": [12.3, "at once", "at once"], "optB88-vdW": [9.5, 11.0, 12.0], "HSE06-D3(BJ)": [10.5, 11.8, 12.7], "ωB97M-V": [11.2, 12.4, "at once"], "spread": [null, null]}}}, "fastest_reaction_by_r²SCAN+rVV10_at_250_C": {"equation": "O–H* + Ru(tmm)(CO)₃ → O–Ru(CO)₃(tmm·H)*", "doubts": ["Some of these results are doubtful; see the notes after them."], "sort": "addition of the face's O–H to its tmm ligand and its Ru", "lengths_at_its_top_Å": {"O–H, parting": 0.99, "H–C, forming": 1.87, "Ru–O, forming": 2.7}, "bader_charge_of_the_gas's_atoms_at_its_end_e": 0.73, "reaction_energy_eV": {"r²SCAN+rVV10": -0.94, "rev-vdW-DF2": -0.77, "optB88-vdW": -1.09, "HSE06-D3(BJ)": -0.95, "ωB97M-V": -1.05, "spread": "0.32 eV (34%)"}, "vibrations": "calculated", "log10_prefactor_per_second_at_250_C": 13.0, "notes_on_the_results": {"doubts": ["By r²SCAN+rVV10 at 250 °C its product mostly falls back, so its rate rests on the assumed further step, and would be higher if that is quicker.", "Its saddle is very loose, or another motion's.", "Its reaction energy is that of a lower form of the product, to which no way was calculated."]}}, "other_reactions": [{"equation": "Ru(tmm)(CO)₃ → Ru(tmm)(CO)₂* + CO", "r²SCAN+rVV10": {"reaction_energy_with_the_by_product_in_the_gas_eV": 1.17}}]}}, "inhibitor_on_the_clean_surfaces": {"Cu(111)": {"cell": "1.48 nm², 108 atoms before the gas, 3×3 k-points and 510 eV", "whole_molecule": {"held_by": "1 bond between its N and the face's Cu", "shortest_distances_Å": {"its N to the face's Cu": 2.3}, "its_most_stretched_bond": "Si–N, by 4%", "bader_charge_of_the_bound_molecule_e": -0.01, "binding_energy_eV": {"r²SCAN+rVV10": -1.31, "rev-vdW-DF2": -0.95, "optB88-vdW": -1.15, "spread": "0.36 eV (27%)"}, "vibrations": "calculated", "desorption": {"log10_prefactor_per_second_at_250_C": 19.3, "log10_rate_constant_per_second": {"r²SCAN+rVV10": [4.3, 7.2, 9.1], "rev-vdW-DF2": [8.6, 10.7, 12.0], "optB88-vdW": [6.2, 8.8, 10.4], "spread": [4.3, 3.5, 2.9]}}}, "fastest_reaction_by_r²SCAN+rVV10_at_250_C": {"equation": "SiMe₂(nBu)(NMe₂) → C₈H₂₀NSi* + H*, by C–H scission", "doubts": ["Some of these results are doubtful; see the notes after them."], "sort": "scission of one of its C–H bonds", "lengths_at_its_top_Å": {"C–H, parting": 1.68}, "bader_charge_of_the_gas's_atoms_at_its_end_e": -0.66, "reaction_energy_eV": {"r²SCAN+rVV10": -1.04, "rev-vdW-DF2": -0.41, "optB88-vdW": -0.48, "spread": "0.63 eV (61%)"}, "vibrations": "calculated", "log10_prefactor_per_second_at_250_C": 12.0, "notes_on_the_results": {"doubts": ["By r²SCAN+rVV10 at 250 °C its H could return within a second, so its rate holds only if that H is carried off.", "Another proposed path, which might be lower, came to nothing in DFT.", "Its reaction energy is that of a lower form of the product, to which no way was calculated."]}}, "other_reactions": [{"equation": "SiMe₂(nBu)(NMe₂) → SiMe₂(nBu)* + NMe₂*", "r²SCAN+rVV10": {"reaction_energy_eV": -0.8}}]}, "SiOCH": {"cell": "1.45 nm², 109 atoms before the gas, 1×1 k-points and 540 eV", "whole_molecule": {"held_by": "1 hydrogen bond between its N and the face's H", "shortest_distances_Å": {"its N to the face's H": 1.6}, "bader_charge_of_the_bound_molecule_e": 0.1, "binding_energy_eV": {"r²SCAN+rVV10": -1.05, "rev-vdW-DF2": -1.02, "optB88-vdW": -1.32, "HSE06-D3(BJ)": -1.14, "ωB97M-V": -1.05, "spread": "0.30 eV (29%)"}, "vibrations": "calculated", "desorption": {"log10_prefactor_per_second_at_250_C": 19.2, "log10_rate_constant_per_second": {"r²SCAN+rVV10": [10.0, 11.4], "rev-vdW-DF2": [8.1, 10.3, 11.7], "optB88-vdW": [4.5, 7.4, 9.2], "HSE06-D3(BJ)": [6.7, 9.1, 10.7], "ωB97M-V": [7.7, 9.9, 11.4]}}}, "fastest_reaction_by_r²SCAN+rVV10_at_250_C": {"equation": "O–H* + SiMe₂(nBu)(NMe₂) → O–SiMe₂(nBu)* + HNMe₂", "sort": "exchange of its NMe₂ with the face's O–H", "lengths_at_its_top_Å": {"O–H, parting": 1.76, "H–N, forming": 1.04, "Si–O, forming": 2.36}, "reaction_energy_with_the_by_product_in_the_gas_eV": {"r²SCAN+rVV10": -1.28, "rev-vdW-DF2": -1.19, "optB88-vdW": -1.47, "HSE06-D3(BJ)": -1.41, "ωB97M-V": -1.35, "spread": "0.28 eV (22%)"}, "desorption_barrier_of_the_by_product_eV": {"r²SCAN+rVV10": 0.27, "rev-vdW-DF2": 0.26, "optB88-vdW": 0.35, "HSE06-D3(BJ)": 0.3, "ωB97M-V": 0.28, "spread": "0.09 eV (33%)"}, "vibrations": "calculated", "log10_prefactor_per_second_at_250_C": 11.4}}}, "inhibitor_layers": {"Cu(111)": {"form": "a layer of SiC₈H₂₀N from SiMe₂(nBu)(NMe₂), held by C–Cu and N–Cu bonds (SiMe₂(nBu)(NMe₂) → SiC₈H₂₀N* + ½ H₂)", "molecules_in_the_cell": 2, "molecules_per_nm2": 1.3, "height_Å": 5.4, "bonds_to_the_face": {"C–Cu": {"for_each_molecule": 3.0, "mean_Å": 2.25}, "N–Cu": {"for_each_molecule": 1.0, "mean_Å": 2.27}}, "share_of_the_face_hidden_from_above": 0.78, "widest_opening_from_above_Å": 4.0, "energy_of_adding_the_first_eV": {"r²SCAN+rVV10": -0.7, "rev-vdW-DF2": -0.22, "optB88-vdW": -0.32, "spread": "0.48 eV (69%)"}, "loss_by_heat": {"equation": "C₈H₂₀NSi* → CH₂* + C₇H₁₈NSi*", "doubts": ["Its top is the highest structure on the lowest way through all that DFT's search calculated, and may be no true saddle.", "Only the scission of one of each molecule's Si–C bonds was searched. Its other bonds may part far sooner.", "Some of these results are doubtful; see the notes after them."], "reaction_energy_eV": {"r²SCAN+rVV10": 0.9, "rev-vdW-DF2": 0.94, "optB88-vdW": 1.03, "spread": "0.13 eV (14%)"}, "vibrations": "estimated", "log10_rate_of_crossing_its_top_per_molecule_per_second": {"r²SCAN+rVV10": [-4.0, -0.7, 1.6], "rev-vdW-DF2": [-3.4, -0.2, 2.0], "optB88-vdW": [-3.8, -0.5, 1.8], "spread": [0.6, 0.5, 0.4]}, "notes_on_the_results": {"doubts": ["An approximate top stands in for its transition state, so its rate is rough. By r²SCAN+rVV10 at 250 °C its product mostly falls back, so its rate of crossing is an upper limit on its decomposing by this path.", "Its top has no imaginary vibration among the atoms that were moved, so it's very flat, or needs more of the face to move.", "In C₈H₂₀NSi* → CH₂* + C₇H₁₈NSi* nothing was followed to the gas. Its products were reached by no joined path, and may still lie far above their lowest places. So the molecule may decompose nearly as fast as it crosses that top."]}}}, "SiOCH": {"form": "a layer of SiC₆H₁₅ from SiMe₂(nBu)(NMe₂), held by Si–O bonds, in place of some of the face's H (SiMe₂(nBu)(NMe₂) + H* → SiC₆H₁₅* + C₂H₇N)", "doubts": ["Some of these results are doubtful; see the notes after them."], "molecules_in_the_cell": 1, "molecules_per_nm2": 0.7, "height_Å": 3.4, "bonds_to_the_face": {"Si–O": {"for_each_molecule": 1.0, "mean_Å": 1.65}}, "share_of_the_face_hidden_from_above": 0.32, "widest_opening_from_above_Å": 7.3, "face's_protons_left_in_the_cell": {"O–H": 1}, "energy_of_adding_the_first_eV": {"r²SCAN+rVV10": -1.28, "rev-vdW-DF2": -1.19, "optB88-vdW": -1.47, "HSE06-D3(BJ)": -1.42, "ωB97M-V": -1.35, "spread": "0.28 eV (22%)"}, "loss_by_H₂": {"equation": "C₆H₁₅Si* + H₂ → C₆H₁₆Si + H*", "reaction_energy_with_the_by_product_in_the_gas_eV": {"r²SCAN+rVV10": 1.66, "rev-vdW-DF2": 1.58, "optB88-vdW": 1.91, "HSE06-D3(BJ)": 1.71, "ωB97M-V": 1.73, "spread": "0.33 eV (20%)"}, "vibrations": "calculated", "log10_rate_per_molecule_per_second": {"r²SCAN+rVV10": [-27.4, -21.5, -17.5], "rev-vdW-DF2": [-26.3, -20.6, -16.7], "optB88-vdW": [-27.0, -21.2, -17.2], "HSE06-D3(BJ)": [-27.4, -21.5, -17.5], "ωB97M-V": [-28.9, -22.7, -18.5], "spread": [2.6, 2.1, 1.8]}}, "notes_on_the_results": {"doubts": ["The layer that we call full hides 32% of the face, not counting the face's own groups, and has an opening 7.3 Å wide. One more molecule can be added, and only our criterion on its energy stops the layer there."]}}}, "precursor_on_a_full_layer": {"Cu(111)": {"note": "These take the layer as given, though r²SCAN+rVV10 doesn't show it to stay at 350 °C.", "cell": "1.48 nm², with 168 atoms in the slab and its layer, 2×2 k-points and a cutoff of 540 eV", "not_searched": ["No attack on the inhibitor was searched, since none of the usual sorts suits it and this precursor.", "The clean face's reaction Ru(tmm)(CO)₃ → C₇H₅O₃Ru* + H*, by C–H scission wasn't searched here.", "The products of scission of its Ru–tmm bond didn't keep their bonds as DFT relaxed them."], "whole_molecule": {"held_by": "no bond or hydrogen bond, going by distances", "shortest_distances_Å": {"its H to the face's Cu": 2.85}, "height_of_its_Ru_above_the_undisturbed_layer's_highest_heavy_atom_Å": 0.9, "bader_charge_of_the_bound_molecule_e": -0.05, "binding_energy_eV": {"r²SCAN+rVV10": -0.72, "rev-vdW-DF2": -0.57, "optB88-vdW": -0.84, "spread": "0.27 eV (38%)"}, "vibrations": "estimated", "desorption": {"log10_prefactor_per_second_at_250_C": 17.6, "log10_rate_constant_per_second": {"r²SCAN+rVV10": [10.3, 11.7, 12.6], "rev-vdW-DF2": [12.0, "at once", "at once"], "optB88-vdW": [8.9, 10.5, 11.6], "spread": [3.1, null, null]}}}}, "SiOCH": {"cell": "1.45 nm², with 130 atoms in the slab and its layer, 1×1 k-points and a cutoff of 540 eV", "not_searched": ["No attack on the inhibitor was searched, since none of the usual sorts suits it and this precursor."], "whole_molecule": {"held_by": "no bond or hydrogen bond, going by distances", "shortest_distances_Å": {"its O to the face's Si": 3.32}, "height_of_its_Ru_above_the_undisturbed_layer's_highest_heavy_atom_Å": -0.4, "bader_charge_of_the_bound_molecule_e": -0.02, "binding_energy_eV": {"r²SCAN+rVV10": -0.64, "rev-vdW-DF2": -0.53, "optB88-vdW": -0.83, "HSE06-D3(BJ)": -0.67, "ωB97M-V": -0.7, "spread": "0.30 eV (47%)"}, "vibrations": "estimated", "desorption": {"log10_prefactor_per_second_at_250_C": 17.6, "log10_rate_constant_per_second": {"r²SCAN+rVV10": [11.2, 12.5, "at once"], "rev-vdW-DF2": [12.6, "at once", "at once"], "optB88-vdW": [9.0, 10.7, 11.7], "HSE06-D3(BJ)": [10.9, 12.2, 13.0], "ωB97M-V": [10.6, 11.9, 12.8], "spread": [3.6, null, null]}}}, "other_reactions": [{"equation": "O–H* + Ru(tmm)(CO)₃ → O–Ru(CO)₃(tmm·H)*", "doubts": ["Some of these results are doubtful; see the notes after them."], "notes_on_the_results": {"doubts": ["At 250 °C its product mostly falls back.", "Its saddle wasn't followed down to the reactants and the products."]}}]}}, "precursor_on_a_layer_with_one_molecule_missing": {"Cu(111)": {"note": "These take the layer as given, though r²SCAN+rVV10 doesn't show it to stay at 350 °C.", "cell": "1.48 nm², with 138 atoms in the slab and its layer, 2×2 k-points and a cutoff of 540 eV", "not_searched": ["No further reaction was searched, since in the learned potential the precursor reacts freely with the face itself."], "whole_molecule": {"held_by": "bonding of its C to the face's Cu and bonding of its Ru to the face's Cu", "shortest_distances_Å": {"its C to the face's Cu": 2.11}, "height_of_its_Ru_above_the_undisturbed_layer's_highest_heavy_atom_Å": -2.2, "bader_charge_of_the_bound_molecule_e": -0.73, "binding_energy_eV": {"r²SCAN+rVV10": -1.19, "rev-vdW-DF2": -0.58, "optB88-vdW": -0.65, "spread": "0.61 eV (51%)"}, "vibrations": "estimated", "desorption": {"log10_prefactor_per_second_at_250_C": 18.2, "log10_rate_constant_per_second": {"r²SCAN+rVV10": [4.8, 7.4, 9.1], "rev-vdW-DF2": [12.1, "at once", "at once"], "optB88-vdW": [11.3, 12.6, "at once"], "spread": [7.3, null, null]}}}, "fastest_reaction_by_r²SCAN+rVV10_at_250_C": {"equation": "Ru(tmm)(CO)₃ → Ru(tmm)(CO)₂* + CO*", "doubts": ["Some of these results are doubtful; see the notes after them."], "sort": "scission of its Ru–CO bond", "lengths_at_its_top_Å": {"Ru–C, parting": 2.68}, "reaction_energy_eV": {"r²SCAN+rVV10": -1.58, "rev-vdW-DF2": -1.05, "optB88-vdW": -1.21, "spread": "0.53 eV (34%)"}, "vibrations": "estimated", "log10_prefactor_per_second_at_250_C": 12.7, "notes_on_the_results": {"doubts": ["By r²SCAN+rVV10 at 250 °C its product mostly falls back, so its rate rests on the assumed further step, and would be higher if that is quicker, as when its parts move apart on the metal or one of them desorbs."]}}}, "SiOCH": "The cell holds one molecule, so this is the clean surface."}, "comparison": {"about": "These are calculated steps on ideal slabs, and no forecast of whether or where a film grows, even where the methods agree. A rule that we built on such steps called 22 of 50 published cases of selective deposition rightly (44%), where always saying “no selectivity” gets 25. What follows comes from the same states as the rates above. The precursor's uptake is how often an empty site gains it for at least a second. Where the bound molecule stays that long, every collision is assumed to count, less any that a calculated saddle before that state turns back. Otherwise it's the collisions times the chance of its likeliest reaction that leaves its central atom there. It has a range where a product can fall back or carry that atom off, or where the whole molecule, if it ignored its neighbours, would fill most sites but leaves within a second, as the further step that uses that state up takes a second or no time. Where r²SCAN+rVV10 has a by-product leave within that second, its calculated exit is the further step, and gives no range. By our own criterion the inhibitor stays where a lone molecule takes the layer's form within 100 s at 100 Pa, and then can't return to the gas within a second. A form that loses an H to a metal, or an acidic one to a bare metallic nitride's N or a metal's adsorbed O (whose hop to the metal is assumed), stays instead unless it's over 0.2 eV uphill in free energy, with that H adsorbed or gone as H₂ at 0.1 Pa, and always where we lack the H's energy. The layer is then taken to be complete, unless heat removes one of its molecules, or takes one over the top of a scission on a metal (other than a β hydrogen's), within a second, which may only thin it, and the precursor then has no rate. Nor has it where a form that wouldn't last crosses such a top, or loses one of two fragments other than H, sooner than it returns to the gas. Otherwise, where no form stays the surface is taken to be clean, though a few molecules may still break there, and where only another form does, whose layer wasn't calculated, the precursor has no rate. A layer is full by our own cut-off on what a further molecule gains, and a missing molecule's site is as it was before the inhibitor came. Further bonds, cross-links and reactions of a molecule's leftover ligands are left out, and only a few sorts of loss were searched. A form that has given off a by-product is assumed not to return, though on a hydroxylated oxide it might, by taking a neighbouring OH's proton.", "the_inhibitor's_fate": {"Cu(111)": {"note": "These leave out a possible way of decomposing, which wasn't searched.", "r²SCAN+rVV10": ["stays", "stays only if its by-product can't return", "doesn't stay"], "rev-vdW-DF2": ["doesn't stay", "doesn't stay", "doesn't stay"], "optB88-vdW": ["doesn't stay", "doesn't stay", "doesn't stay"]}, "SiOCH": {"note": "These leave out its decomposition, which has no calculated rate.", "r²SCAN+rVV10": ["stays", "stays", "stays"], "rev-vdW-DF2": ["stays", "stays", "stays"], "optB88-vdW": ["stays", "stays", "stays"], "HSE06-D3(BJ)": ["stays", "stays", "stays"], "ωB97M-V": ["stays", "stays", "stays"]}}, "log10_of_the_precursor's_uptake_on_Cu(111)_over_that_on_SiOCH": {"without the inhibitor": {"r²SCAN+rVV10": [10.9, "8.8 to 10.2", "5.8 to 11.0"], "rev-vdW-DF2": [6.0, "2.7 to 7.3", "0.8 to 8.3"], "optB88-vdW": ["3.1 to 5.0", "0.7 to 5.3", "-1.4 to 6.6"], "spread": [8.1, 7.2]}}, "at_250_C": {"the inhibitor": "By r²SCAN+rVV10, on Cu(111) the inhibitor stays only if its by-product can't return, and on SiOCH it stays. On Cu(111) the layer's form lasts only if the H that it loses is carried off. On Cu(111) heat breaks up a better-held molecule of the layer in very roughly 10^1 s (C₈H₂₀NSi* → CH₂* + C₇H₁₈NSi*, +0.9 eV), though its fragments may rejoin. What that leaves can differ from the calculated gap. On Cu(111) the full layer's free energy is about 0.2 eV a cell above that of the clean face, with its by-product at 0.1 Pa, so it may not fill. On Cu(111) the layer may decompose far sooner than calculated, by a scission that wasn't searched. On Cu(111) no rate is given for the layer's loss by H₂. On SiOCH one more molecule would still lower the free energy, by about 0.2 eV, so a real layer may be denser, and may block better. On SiOCH the layer that we call full hides only 32% of the face, not counting any groups of the face's own. On SiOCH no rate is given for the layer's loss by heat. By rev-vdW-DF2 and optB88-vdW, on Cu(111) it doesn't stay.", "without the inhibitor": "By r²SCAN+rVV10, on Cu(111) the precursor is taken up by reacting (Ru(tmm)(CO)₃ → Ru(tmm)(CO)₂* + CO*), at very roughly 10^3 s⁻¹, or at about 10^4 s⁻¹ if the product of another path (Ru(tmm)(CO)₃ → Ru(CO)₃* + tmm*), which can fall back, is used up at once. On Cu(111) the top is approximate, so the rate is rough. On SiOCH the precursor is taken up by reacting (O–H* + Ru(tmm)(CO)₃ → O–Ru(CO)₃(tmm·H)*), at about 10^-6 s⁻¹. On SiOCH that reaction may have an easier way than the one that is given, so the rate may be too low. Its calculated uptake is at least tenfold faster on Cu(111) by r²SCAN+rVV10 and rev-vdW-DF2, but left undecided between the two by optB88-vdW."}}, "run_times": {"about": "Measured hours of all the calculations that this pair draws on, most of which other records share. A card is a GPU.", "programs": ["dft", "dft", "PET-MAD-S 1.6.0", "dft-python", "simple-dftd3 1.7"], "r²SCAN+rVV10": {"core_hours": 3025.12, "card_hours": 0.31}, "rev-vdW-DF2": {"core_hours": 290.74}, "optB88-vdW": {"core_hours": 215.27}, "HSE06-D3(BJ)": {"core_hours": 48.17, "card_hours": 0.06}, "ωB97M-V": {"core_hours": 86.87, "card_hours": 0.12}, "searches, and other runs": {"core_hours": 924.81, "card_hours": 0.21}}}